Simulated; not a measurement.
{"material": "amorphous Ta₈₀Nb₁₁Ba₉ oxide", "family": "optical oxide films and glasses", "design": {"base": "Ta", "second": "Ba", "second_percent": 9, "third": "Nb", "third_percent": 11, "fourth": null, "fourth_percent": 0}, "nominal_atomic_percent": {"Ba": 2.67, "Nb": 3.27, "O": 70.28, "Ta": 23.77}, "method": "One cell of this glass, which learned potentials quenched from the melt and DFT then relaxed. One cell's values scatter about the glass's. Springs kept the hot anions from pairing. So fast a quench leaves more disorder than a real glass has, and the composition may really crystallise or unmix. VASP then calculated the cells in r²SCAN+rVV10 at one k-point, without spin. A cell counts as relaxed if no force is over 0.15 eV/Å. A learned potential proposes how the ions follow a strain or a field, and directions in which it slides are pinned. That can leave one cell's modulus a fifth too high. The moduli are Voigt's averages, an upper bound. Neighbours are counted within 1.32 times the cation's usual distance to its three nearest anions, and their means are over the cations. The mean bond length averages each kind of bond's median. The formation energy is from the elements' crystals and molecules, whose runs had their own cutoff and k-meshes, with no correction. The electrons' responses are plain r²SCAN's. The spectrum is of independent electrons on a finer mesh, with the empty bands raised by HSE06's shift. Tauc's line is fitted where α is 30,000 to 200,000 per cm, and no gap is given where it ends well below the cells' lowest transitions. The index is at 633 nm, from ε∞ in a finite field, with that spectrum's dispersion.", "check_against_measurements": {"summary": "Against measurements on dense films and bulk glasses of oxides and oxynitrides, this method's mean error, and its root-mean-square error in a change, were: density 1% low and 5% (45 cases); Young's modulus 18% low and 21% (29 cases); index 1% high and 3% (34 cases); dielectric constant κ 3% low and 37% (76 cases); Tauc gap 13% low and 23% (31 cases, and 1 with no value). Over amorphous materials of all sorts, they were 1% high and 2% for 50 bond lengths, and 1% high and 13% for 53 coordination numbers. No formation energy or thermal conductivity was compared.", "properties": {"density": {"bar": "met", "least_change_taken_as_resolved": "12%"}, "Young's modulus": {"bar": "missed, with an error in a change of 21% (23% among films), against a bar of 11% and 64% for predicting no change", "least_change_taken_as_resolved": "26%"}, "refractive index": {"bar": "missed, with an error in a change of 4.1% among films, against a bar of 3.5% and 19% for predicting no change", "least_change_taken_as_resolved": "7%"}, "dielectric constant κ": {"bar": "missed, with an error in a change of 37% (45% among films), against a bar of 15% and 90% for predicting no change", "least_change_taken_as_resolved": "57%"}, "Tauc gap": {"bar": "missed, with an error in a change of 23%, against a bar of 9% and 39% for predicting no change", "least_change_taken_as_resolved": "26%"}, "mean bond length": {"bar": "missed, with an error in a change of 2.7% among films, against a bar of 2% and 22% for predicting no change", "least_change_taken_as_resolved": "4%"}, "mean coordination number": {"bar": "missed, with an error in a change of 13% (15% among films), against a bar of 10% and 69% for predicting no change", "least_change_taken_as_resolved": "17%"}}}, "atoms_in_the_cell": {"Ba": 3, "Nb": 3, "O": 68, "Ta": 23}, "density_g_per_cm3": 7.099, "youngs_modulus_gpa": 82.135, "mean_coordination": 5.897, "mean_bond_length_angstrom": 2.084, "formation_energy_ev_per_atom": -3.061, "static_dielectric_constant": 18.779, "refractive_index": 2.069, "tauc_gap_ev": 4.616, "bulk_modulus_gpa": 53.972, "shear_modulus_gpa": 32.95, "electronic_dielectric_constant": 4.109, "hse06_gap_between_levels_at_gamma_ev": 4.556, "failures": [], "structure_from_the_learned_potential": {"cubic_cell_side_angstrom": 11.199, "positions_angstrom": {"Ba": [[7.119, 1.187, 8.582], [4.358, 1.888, 0.996], [0.229, 1.937, 9.013]], "Nb": [[5.472, 4.229, 7.636], [5.765, 9.719, 3.279], [0.291, 2.915, 2.079]], "O": [[6.553, 4.197, 9.114], [4.811, 8.144, 7.358], [4.958, 2.45, 7.419], [10.082, 2.518, 1.012], [9.29, 10.196, 2.975], [5.257, 8.714, 5.01], [7.421, 10.045, 7.079], [4.77, 0.156, 5.958], [2.094, 10.165, 2.055], [4.94, 6.93, 9.96], [7.162, 9.011, 2.332], [5.904, 2.891, 4.471], [8.408, 6.654, 2.634], [0.047, 4.21, 3.483], [9.147, 7.855, 6.674], [4.003, 6.203, 4.057], [5.017, 11.13, 2.552], [0.139, 9.298, 7.289], [10.209, 7.803, 3.678], [2.62, 9.715, 8.595], [10.897, 1.209, 3.449], [0.38, 6.741, 7.82], [1.702, 1.599, 1.911], [8.466, 8.363, 0.263], [6.999, 3.452, 1.22], [10.377, 5.016, 10.24], [10.739, 6.164, 1.696], [10.608, 9.1, 1.157], [0.813, 3.985, 7.446], [9.62, 0.402, 8.063], [2.299, 1.435, 7.425], [6.638, 1.147, 11.061], [3.775, 3.67, 2.671], [2.504, 8.273, 5.496], [2.682, 5.964, 6.376], [7.024, 10.76, 4.467], [6.041, 9.037, 10.191], [8.702, 4.277, 3.048], [9.249, 5.031, 7.919], [1.762, 5.041, 9.895], [8.207, 5.559, 0.206], [9.176, 0.222, 11.041], [5.245, 5.616, 6.284], [3.446, 3.445, 5.493], [2.517, 6.672, 0.6], [2.517, 0.926, 4.587], [8.599, 2.931, 10.067], [9.176, 9.123, 9.064], [7.159, 3.892, 6.586], [5.048, 10.387, 8.375], [3.774, 4.846, 8.509], [1.656, 7.648, 2.901], [8.051, 1.231, 2.413], [7.559, 6.592, 9.251], [0.37, 7.566, 10.345], [6.086, 6.565, 1.086], [8.983, 5.352, 5.23], [9.565, 10.717, 5.526], [6.346, 5.088, 3.621], [3.438, 9.11, 11.01], [0.106, 6.36, 5.178], [0.384, 10.125, 9.906], [4.356, 4.306, 0.027], [4.378, 8.479, 2.443], [8.586, 2.165, 4.957], [0.643, 9.93, 4.298], [1.088, 4.154, 0.962], [2.674, 7.331, 8.929]], "Ta": [[7.587, 3.726, 4.78], [3.581, 5.665, 10.437], [9.483, 9.952, 7.268], [4.509, 4.298, 4.13], [9.966, 6.271, 6.701], [8.487, 4.796, 9.672], [0.92, 8.103, 4.482], [6.874, 7.46, 10.728], [5.635, 9.845, 6.654], [1.33, 0.262, 3.332], [0.455, 5.873, 0.077], [4.237, 8.785, 9.255], [8.675, 0.404, 4.091], [1.817, 5.377, 7.913], [4.061, 7.086, 5.698], [9.887, 9.761, 10.685], [8.102, 1.885, 0.658], [9.115, 8.527, 2.213], [10.043, 5.705, 3.512], [2.841, 8.51, 1.506], [3.51, 1.646, 6.162], [1.103, 8.624, 8.803], [7.221, 5.231, 1.877]]}}, "structure_relaxed_by_dft": {"cubic_cell_side_angstrom": 11.159, "positions_angstrom": {"Ba": [[7.083, 1.196, 8.461], [4.233, 1.753, 0.802], [11.159, 2.191, 8.904]], "Nb": [[5.46, 4.239, 7.622], [5.768, 9.723, 3.216], [0.27, 2.904, 2.039]], "O": [[6.491, 4.194, 9.141], [4.812, 8.117, 7.313], [4.874, 2.476, 7.426], [10.017, 2.507, 0.969], [9.234, 10.124, 2.96], [5.288, 8.677, 4.954], [7.449, 9.92, 7.045], [4.71, 0.167, 6.002], [2.074, 10.14, 2.06], [4.949, 6.881, 9.912], [7.132, 8.957, 2.267], [5.852, 2.847, 4.563], [8.344, 6.611, 2.682], [0.048, 4.17, 3.458], [9.325, 7.736, 6.661], [3.98, 6.118, 3.984], [5.034, 11.132, 2.467], [0.233, 9.391, 7.238], [10.184, 7.74, 3.687], [2.701, 9.703, 8.512], [10.773, 1.177, 3.438], [0.447, 6.912, 7.805], [1.659, 1.585, 1.93], [8.485, 8.315, 0.251], [6.988, 3.412, 1.181], [10.315, 5.01, 10.207], [10.658, 6.145, 1.678], [10.624, 9.042, 1.187], [0.514, 4.412, 7.27], [9.557, 0.363, 8.061], [2.196, 1.584, 7.469], [6.583, 1.118, 10.949], [3.83, 3.51, 2.606], [2.575, 8.277, 5.413], [2.721, 6.024, 6.342], [6.992, 10.723, 4.457], [6.014, 9.003, 10.27], [8.654, 4.233, 3.053], [9.143, 4.974, 7.921], [1.741, 5.022, 9.831], [8.17, 5.591, 0.244], [9.136, 0.184, 11.024], [5.249, 5.598, 6.233], [3.34, 3.424, 5.443], [2.505, 6.61, 0.609], [2.429, 0.895, 4.646], [8.558, 2.892, 9.991], [9.291, 9.005, 9.034], [7.141, 3.862, 6.631], [5.141, 10.325, 8.375], [3.749, 4.86, 8.461], [1.634, 7.6, 2.89], [8.006, 1.198, 2.383], [7.513, 6.583, 9.233], [0.397, 7.588, 10.34], [6.002, 6.488, 1.116], [8.989, 5.276, 5.25], [9.539, 10.674, 5.506], [6.319, 5.015, 3.64], [3.391, 9.06, 10.95], [0.165, 6.265, 5.116], [0.466, 10.157, 9.926], [4.32, 4.212, 11.15], [4.336, 8.48, 2.44], [8.539, 2.153, 4.97], [0.602, 9.862, 4.279], [1.081, 4.143, 0.939], [2.678, 7.308, 8.908]], "Ta": [[7.551, 3.72, 4.803], [3.579, 5.622, 10.407], [9.481, 9.865, 7.234], [4.471, 4.206, 4.083], [10.091, 6.099, 6.726], [8.407, 4.791, 9.658], [0.933, 8.044, 4.503], [6.85, 7.403, 10.762], [5.648, 9.803, 6.605], [1.272, 0.242, 3.351], [0.451, 5.878, 0.073], [4.281, 8.748, 9.232], [8.686, 0.41, 4.058], [1.847, 5.52, 7.879], [4.133, 7.081, 5.582], [9.923, 9.704, 10.667], [8.061, 1.821, 0.611], [9.097, 8.451, 2.203], [10.005, 5.668, 3.53], [2.793, 8.476, 1.502], [3.426, 1.661, 6.192], [1.136, 8.697, 8.776], [7.186, 5.163, 1.883]]}}, "run_times": ["melt and quench on the learned potential PET-MAD-S 1.6 (with VASP's single points, to correct its pressure), 6 runs (97 to 104 atoms): 6,712 to 7,752 s each on 4 vCPUs (AMD EPYC).", "r²SCAN+rVV10 relaxation in VASP, 6 runs (97 to 104 atoms): 1,043 to 2,399 s each on 16 vCPUs (AMD EPYC, Intel Xeon).", "r²SCAN response to a field in VASP, 4 runs (97 to 104 atoms): 2,099 to 3,284 s each on 16 vCPUs (AMD EPYC).", "r²SCAN response to a field in VASP (again, by damped steps, as the Born charges had missed their sum rule) (97 atoms): 3,897 s on 16 vCPUs (AMD EPYC).", "r²SCAN+rVV10 force constants in VASP, 4 runs (97 to 104 atoms): 842 to 926 s each on 16 vCPUs (AMD EPYC, Intel Xeon).", "r²SCAN+rVV10 elastic constants in VASP, 6 runs (97 to 104 atoms): 1,165 to 2,050 s each on 16 vCPUs (AMD EPYC, Intel Xeon).", "HSE06 levels in VASP, 4 runs (97 to 104 atoms): 397 to 438 s each on 16 vCPUs (AMD EPYC).", "r²SCAN optical spectrum in VASP, 4 runs (97 to 104 atoms): 789 to 1,595 s each on 16 vCPUs (AMD EPYC, Intel Xeon)."]}